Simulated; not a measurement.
{"formula": "KNaGe2Cl6", "space_group": "C2/c", "property": "spin–orbit splittings at the band edges", "method": {"name": "r²SCAN with spin–orbit coupling", "program": "dft", "known_error": "In our tests on 11 semiconductors with no atom heavier than tellurium, r²SCAN's split-off energies were typically 5% under the measured ones (in Carrier and Wei, arXiv:cond-mat/0403409), while its gaps are usually too narrow, and its spin splittings have had only one test against measurement (Sakano et al., arXiv:1205.3005)."}, "notes": ["The bands, and so the gap, were made self-consistent with spin–orbit coupling, with no atom moved.", "The crystal has an inversion, which with time reversal keeps every level twofold, so no band's spins are split.", "Coordinates of k are in the reciprocal axes of the conventional cell.", "The remaining notes are on the crystal's structure and ground state.", "The gap of a halide in r²SCAN+rVV10 is typically 25 to 35% too narrow, by our tests."], "caution": "The crystal's structure or ground state is in some doubt; see the notes after the results.", "values": {"r²SCAN_gap_without_the_coupling_eV": 4.0, "r²SCAN_gap_with_the_coupling_eV": 3.99, "valence_top_at": "zone-boundary point k = (0, 1, 0)", "conduction_bottom_at": "near k = (0.17, 1, −0.25)", "valence_spin_splitting_meV": 0, "valence_spin_splitting_coefficient_α_eV_Å": 0, "conduction_spin_splitting_meV": 0, "conduction_spin_splitting_coefficient_α_eV_Å": 0}, "structure": {"cell": {"a": 10.464, "b": 13.181, "c": 9.632, "beta": 119.25}, "sites": [["K", "4e", 0, 0.007, 0.25], ["Na", "4e", 0, 0.713, 0.25], ["Ge", "8f", 0.1933, 0.3023, 0.2883], ["Cl", "8f", 0.0643, 0.1455, 0.5374], ["Cl", "8f", 0.2145, 0.3599, 0.0728], ["Cl", "8f", 0.2779, 0.1363, 0.299]], "relaxed_in": "r²SCAN+rVV10", "starting_structure": "a calculated one from the Alexandria database"}, "ground_state": {"method": "r²SCAN+rVV10", "program": "dft", "energy_above_hull_meV_per_atom": 40, "magnetic_order": "none"}, "notes_on_the_results": {"notes": ["Without the coupling, neither edge is a threefold level that lies clear of the other bands, so no split-off energy is given.", "The remaining notes are on the crystal's structure and ground state.", "The crystal's relaxation moved far from the starting structure."]}, "run_times": {"this_property": ["r²SCAN single point (20 atoms, 3×3×3 k-mesh): 19 s on 4 vCPUs (Intel Xeon).", "r²SCAN single point (20 atoms, 80 k-points): 15 s on 16 vCPUs (Intel Xeon).", "r²SCAN single point with band energies, 2 runs (20 atoms, 3×3×3 k-mesh): 10 s (bands at 26 k-points) and 18 s (bands at 59 k-points) on 16 vCPUs (Intel Xeon).", "r²SCAN+SOC single point with band energies (20 atoms, 3×3×3 k-mesh, with a search for the band edges over many further k-points): 38 s on 16 vCPUs (Intel Xeon).", "Together these used 23 vCPU-minutes."]}}